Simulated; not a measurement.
{"property": "capture of carriers at a defect's level", "host": "wurtzite AlN", "formula": "AlN", "space_group": "P6_3mc", "defect": "Hf on a site of Al next to Sc on a site of Al", "symbol": "Hf_Al–Sc_Al", "level": "(0/-1)", "series": ["Capture at the levels of Hf_Al–Sc_Al in wurtzite AlN", "Capture at the (0/-1) level of Hf_Al in wurtzite AlN, alone and with a neighbouring defect", "Capture at the (0/-1) level of Sc_Al in wurtzite AlN, alone and with a neighbouring defect"], "method": "Every value is calculated by DFT, and not measured, in our plane-wave PAW DFT code. Each is under its method's name: the screened hybrid HSE06; DD-r²SCAN, which is r²SCAN with a share of 1/ε∞ = 0.236 of unscreened exact exchange; the middle-range hybrid HISS; or plain r²SCAN, whose gap is too narrow. The cell has 160 sites, on r²SCAN's lattice, with one mean-value k-point and smooth cutoffs centred on 480 eV (HSE06 and HISS) and 510 eV (DD-r²SCAN and r²SCAN). Each charge's start came from a search of many sites, shapes and spins in r²SCAN and HSE06, on an earlier build. HSE06 relaxed those starts. To find two states that a downhill path joins, one charge's structure is then given the other charge and relaxed. Each method relaxed both states at those spins, and followed each along the line through the minima, with closed shells kept unpolarised. Lower electronic states were searched for at both minima's structures, and not at the other points. The points take a looser SCF tolerance than the default, which moved a test's energy by under 0.2 meV. Where the carrier leaves its orbital on the defect, the difference of the two curves is extended as a straight line. Levels have Kumagai and Oba's correction (Phys. Rev. B 89, 195205), and count from that method's own band edges. The ions beyond the cell are added, as a second vibration that a point charge displaces, to the relaxation energies, Huang–Rhys factors, light, barriers and cross-sections. Cross-sections follow Alkauskas, Yan and Van de Walle (Phys. Rev. B 90, 075202), on each method's anharmonic curves. All take HSE06's electron–phonon coupling with the bands within 26 meV of the edge, uncorrected for the cell's charge, and a point charge's Sommerfeld factor at HSE06's harmonic mean mass. That analysis is by our own code. There is no spin–orbit coupling, dispersion term, vibrational entropy or narrowing of the gap by vibrations.", "lab_check": {"result": "This kind missed most of the marks that were set before it was compared with measurements. Only its levels passed. The figures are HSE06's, mostly for Si, Ge and GaN, and no gate oxide or silicon nitride was checked.", "levels": "Passed in HSE06 and DD-r²SCAN, and missed in the other two. 55 of 57 were found, and missed by 0.13 eV on average (10% of the gap), and by up to 0.67. DD-r²SCAN's missed by 0.13, HISS's by 0.18 and r²SCAN's by 0.28. Differences within a host missed by 0.14 eV, which is 90% of their mean size, though those over 0.2 eV had the right sign in 93% of pairs. The only three in oxides (Ga₂O₃ and ZnO) were all about 0.4 eV too shallow (34 to 71% of their depth). HSE06's gaps of GaN and AlN are 8% too narrow, and the other hybrids' 5 to 16% too wide. Oxides' gaps may be further off.", "relaxation_energies": "Missed. 20 were too large by 0.17 eV on average (53% of the measured mean), as an offset and not a factor, and the other hybrids' were larger still. In GaN about 0.07 eV of that comes from how the measured ones are defined. Changes within a host were good to 28%, and those over 0.1 eV had the right sign in 96% of pairs. Ten phonon energies were 37% too low, largely as they leave out the ions beyond the cell.", "light": "Missed. All 16 energies were too low, by 0.45 eV on average (17%; DD-r²SCAN's missed by 12% and HISS's by 11%) and by up to 1.3 in ZnO, though changes over 0.2 eV within a host all had the right sign. Ten widths in GaN were within 11% on average, but their order was unreliable.", "cross_sections": "Missed badly. 30 of 44 got a value. The 16 that release under three times their relaxation energy were off by a median factor of 10, and by up to 10⁵. The other 14 were off by a median factor of about 6,000, and by up to 10¹⁰ or more, nearly all too low, as were all 7 at attractive centres.", "barriers": "Missed. The cross-sections' own had a value for only 11, which missed by 0.02 eV on average, or as much as their size. Of the 16 classical barriers on the curves, 8 were under 0.1 eV, and the rest were 0.12 to 2.3 eV. So a high barrier or a small cross-section here doesn't show that the real capture is slow."}, "known_error": "A random sample, of 69 levels of 25 defects, was repeated in HSE06 in a cell about twice as large, at one k-point. In gaps over 2 eV the levels moved by 0.3% of the gap on average, the relaxation energies by 1.5% of their mean and the barriers by 5% of theirs. In narrower gaps those were 1.3%, 7% and 27%, the last mostly in a few cases. Cross-sections typically moved under twofold, but at worst by over 10⁵ (in Ge). By the later, fuller set of those repeats, about one in nine distances between the minima, and one in seven Huang–Rhys factors, moved by 10% or more. Searching 26 crossings in all coordinates changed their barriers by about 20% of their mean, and lowered 5 by over 0.1 eV. In a small cell, VASP's HSE06 repeated 172 sums of the two relaxation energies to 0.3% of their mean in the wider gaps, and to 0.5% in the narrower. In one more it ended in another electronic state, and was 55% higher. A barrier that rests on an extended curve is rough. Searching 61 defects again, with three times the random moves, found a lower state at 7 of their 183 stable charges (4%).", "definitions": "Q is the mass-weighted distance along the straight line from the higher charge's minimum (x = 0) to the lower's (x = 1). A charge's relaxation energy is its energy at the other's structure above its own minimum. Its phonon energy is from the cell's curvature along Q about that minimum, and its Huang–Rhys factor counts the phonons in its relaxation. A barrier on the curves is the least classical energy at which the two states meet, with the carrier at its band's edge. Tunnelling or a crossing off the line can make a real activation energy far lower, and a repulsive centre's field adds to it. Marcus's is (released − λ)²/4λ, for the mean relaxation energy λ, where the two are within twofold. A capture is inverted if it releases more than the final charge's relaxation energy. Light's energies are vertical ones, between the level and that band's edge. They're given where they lie in the gap and both charges keep the carrier on the defect, and don't show that it glows. A width is at half height, for a Gaussian. It takes one vibration along the line for all those in the cell, and so is narrower than they would give wherever soft and stiff ones both take part. A cross-section is for direct capture by many phonons alone, into one final structure, and is the coefficient over √(3kT/m), with the density-of-states mass. It leaves out capture through excited or hydrogen-like states, other vibrations, Auger capture and light, so a real one can be far larger. The carrier is taken to be in its band, though many oxides trap holes by themselves. A host's atom between the sites, with an empty site beside it, has sometimes just swung aside by about 1 Å, with its bonds whole. A small v is a vacancy.", "notes_with_values_in_HSE06_unless_they_name_another_method": ["Some of these results are doubtful; see the notes after them."], "band_gap_eV": {"HSE06": 5.59, "DD-r²SCAN": 6.65, "HISS": 6.62, "r²SCAN": 4.91}, "level_above_valence_band_eV": {"HSE06": 5.2, "DD-r²SCAN": 5.76, "HISS": 5.78, "r²SCAN": 4.62}, "distance_between_the_minima_u½Å": {"HSE06": 2.38, "DD-r²SCAN": 2.46, "HISS": 2.45, "r²SCAN": 2.33}, "longest_move_of_an_atom_Å": {"HSE06": 0.14, "DD-r²SCAN": 0.15, "HISS": 0.15, "r²SCAN": 0.14}, "part_of_each_relaxation_energy_from_ions_beyond_the_cell_eV": 0.2, "states": [{"charge": 0, "net_spin_μB": 1, "structure_in_HSE06": "One Hf lies on a 4-fold site of Al, with 4 N at 2.02 to 2.10 Å. One Sc lies on a 4-fold site of Al, with 4 N at 2.05 to 2.10 Å. Those two atoms are 3.02 Å apart.", "relaxation_energy_eV": {"HSE06": 0.82, "DD-r²SCAN": 0.89, "HISS": 0.89, "r²SCAN": 0.82}, "phonon_energy_meV": {"HSE06": 30, "DD-r²SCAN": 31, "HISS": 31, "r²SCAN": 31}, "Huang_Rhys_factor": {"HSE06": 22.0, "DD-r²SCAN": 24.0, "HISS": 24.0, "r²SCAN": 22.0}}, {"charge": -1, "net_spin_μB": 2, "structure_in_HSE06": "One Hf lies on a 4-fold site of Al, with 5 N at 2.03 to 2.88 Å. One Sc lies on a 4-fold site of Al, with 4 N at 2.06 to 2.14 Å. Those two atoms are 2.88 Å apart.", "relaxation_energy_eV": {"HSE06": 0.76, "DD-r²SCAN": 0.82, "HISS": 0.82, "r²SCAN": 0.74}, "phonon_energy_meV": {"HSE06": 31, "DD-r²SCAN": 31, "HISS": 31, "r²SCAN": 31}, "Huang_Rhys_factor": {"HSE06": 20.0, "DD-r²SCAN": 22.0, "HISS": 22.0, "r²SCAN": 19.0}}], "electron_capture": {"reaction": "Hf_Al–Sc_Al(0) + e⁻ → Hf_Al–Sc_Al(-1)", "centre": "neutral", "energy_released_eV": {"HSE06": 0.39, "DD-r²SCAN": 0.89, "HISS": 0.84, "r²SCAN": 0.28}, "barrier_on_the_curves_eV": {"HSE06": 0.05, "DD-r²SCAN": 0.0, "HISS": 0.0, "r²SCAN": 0.08}, "Marcus's_barrier_eV": {"HSE06": 0.05, "DD-r²SCAN": 0.0, "HISS": 0.0, "r²SCAN": 0.08}, "emitted_light_eV": {"DD-r²SCAN": 0.07}, "absorbed_light_that_frees_the_carrier_eV": {"HSE06": 1.21, "DD-r²SCAN": 1.78, "HISS": 1.73, "r²SCAN": 1.11}, "doubts_on_the_cross_section": "With the coupling at Hf_Al–Sc_Al(0) instead, HSE06 gives 3.4e-15 cm².", "direct_multiphonon_cross_section_at_300_K_cm²": {"HSE06": 3.7e-18, "DD-r²SCAN": 2.4e-17, "HISS": 2.4e-17, "r²SCAN": 1.1e-18}, "its_range_among_the_hybrids_in_decades": 0.8, "in_HSE06": {"coupling_eV_per_u½Å": 0.0017, "coupling_taken_at": "Hf_Al–Sc_Al(-1)", "Sommerfeld_factor_at_300_K": 1.0, "coefficient_at_300_K_cm³_per_s": 7.8e-11, "cross_section_cm²": {"150 K": 3.9e-18, "450 K": 3.5e-18}, "its_activation_energy_near_300_K_eV": 0.0}}, "hole_capture": {"reaction": "Hf_Al–Sc_Al(-1) + h⁺ → Hf_Al–Sc_Al(0)", "centre": "attractive", "energy_released_eV": {"HSE06": 5.2, "DD-r²SCAN": 5.76, "HISS": 5.78, "r²SCAN": 4.62}, "barrier_rests_on_an_extended_curve_in": "HSE06, DD-r²SCAN, HISS and r²SCAN", "barrier_on_the_curves_eV": {"HSE06": "over 2.5", "DD-r²SCAN": "over 2.5", "HISS": "over 2.5", "r²SCAN": "over 2.5"}, "Marcus's_barrier_eV": {"HSE06": "over 2.5", "DD-r²SCAN": "over 2.5", "HISS": "over 2.5", "r²SCAN": "over 2.5"}, "emitted_light_eV": {"HSE06": 4.38, "DD-r²SCAN": 4.87, "HISS": 4.89, "r²SCAN": 3.8}, "its_width_at_0_K_eV": {"HSE06": 0.48, "DD-r²SCAN": 0.49, "HISS": 0.49, "r²SCAN": 0.48}, "absorbed_light_that_frees_the_carrier_eV": {"DD-r²SCAN": 6.58, "HISS": 6.6}, "doubts_on_the_cross_section": "In HSE06 the capture releases over three times its relaxation energy, where one vibration gives far too little, and other routes usually take over. The coupling along the line is very weak, as it is where symmetry forbids it, so other vibrations, or a band just past the edge, may carry the capture. An attractive centre often captures much faster through its hydrogen-like states.", "direct_multiphonon_cross_section_at_300_K_cm²": {"HSE06": "under 1e-24", "DD-r²SCAN": "under 1e-24", "HISS": "under 1e-24", "r²SCAN": "under 1e-24"}, "in_HSE06": {"coupling_eV_per_u½Å": 0.0025, "coupling_taken_at": "Hf_Al–Sc_Al(0)", "Sommerfeld_factor_at_300_K": 16.0}}, "agreement_between_methods": {"the_level_lies": {"in the gap's upper half": "HSE06, DD-r²SCAN, HISS and r²SCAN"}, "the_lower_barrier_on_the_curves_is": {"the electron's": "HSE06, DD-r²SCAN, HISS and r²SCAN"}, "the_electron's_capture_is": {"not inverted": "HSE06 and r²SCAN", "inverted": "DD-r²SCAN and HISS"}, "the_hole's_capture_is": {"inverted": "HSE06, DD-r²SCAN, HISS and r²SCAN"}, "range_of_λ_among_the_hybrids_as_percent_of_its_mean": 8}, "atoms_in_HSE06": {"orbital_that_takes_the_carrier": "By Löwdin's projections at x = 0.5 and one k-point, which can make like atoms differ, it has 46% on Hf1 (mostly d) and 19% on Sc1 (mostly d), and 2% on the half of the atoms that is furthest from the defect.", "bonds_and_near_distances_that_change_most_Å_from_0_to_-1": ["N8–Hf1 3.020 → 2.876", "Hf1–Sc1 3.02 → 2.88", "N4–Hf1 2.061 → 2.154", "N9–Sc1 3.039 → 2.959", "N6–Hf1 2.095 → 2.158", "N1–Al1 1.829 → 1.778", "N5–Sc1 2.090 → 2.138"], "columns": "atom | place at x = 0, in Å from the defect's middle | move to x = 1, in Å | moments at x = 0 and 1, in μB | Bader charges likewise", "nearest_atoms": ["Hf1 | -0.75 -1.31 -0.01 | 0.06 0.05 -0.12 | 0.29 0.65 | 2.09 1.78", "Sc1 | 0.75 1.31 0.01 | -0.01 -0.07 -0.07 | 0.28 0.43 | 1.79 1.72", "N1 | -1.03 0.56 -0.72 | -0.10 0.08 0.01 | 0.04 0.08 | -2.17 -2.24", "N2 | 0.87 -2.35 -0.66 | 0.05 -0.08 0.02 | 0.03 0.06 | -2.33 -2.38", "N3 | 2.47 0.40 -0.65 | 0.06 -0.01 0.02 | 0.03 0.06 | -2.38 -2.41", "N4 | -0.84 -1.34 2.05 | 0.01 0.00 -0.03 | 0.02 0.04 | -2.31 -2.36", "N5 | 0.74 1.39 2.09 | 0.00 -0.01 -0.03 | 0.02 0.02 | -2.37 -2.39", "N6 | -2.51 -2.28 -0.60 | -0.02 -0.01 0.00 | 0.03 0.04 | -2.32 -2.36", "N7 | 0.72 3.32 -0.60 | 0.00 0.00 0.01 | 0.01 0.01 | -2.37 -2.39", "N8 | -0.82 -1.34 -3.02 | -0.01 -0.01 0.03 | 0.00 0.02 | -2.48 -2.50", "N9 | 0.74 1.38 -3.03 | 0.00 0.01 0.01 | 0.00 0.01 | -2.48 -2.50", "Al1 | -2.46 1.43 0.02 | -0.06 0.03 0.04 | 0.01 0.02 | 2.48 2.48"]}, "curves_in_HSE06": {"columns": "x | Q in u½Å | the cell's energy in eV above its own minimum, of Hf_Al–Sc_Al(0) | of Hf_Al–Sc_Al(-1). Brackets mark a point that the curve leaves out, as one charge's electrons are changing their state there or before it, and a dash one that wasn't obtained.", "points": ["-2.05 | -4.87 | 2.600 | –", "-1.50 | -3.58 | 1.400 | –", "-0.98 | -2.34 | 0.600 | –", "-0.47 | -1.13 | 0.140 | (1.082)", "0.00 | 0.00 | 0.000 | 0.556", "0.25 | 0.59 | 0.039 | 0.327", "0.50 | 1.19 | 0.155 | 0.151", "0.75 | 1.78 | 0.348 | 0.039", "1.00 | 2.38 | 0.619 | 0.000", "1.48 | 3.52 | 1.348 | 0.153", "1.94 | 4.61 | 2.322 | 0.613", "2.40 | 5.72 | (3.582) | 1.410", "2.88 | 6.85 | – | 2.609"]}, "host_crystal": {"primitive_cell_Å": ["3.1071 0.0000 0.0000", "-1.5536 2.6908 0.0000", "0.0000 0.0000 4.9789"], "supercell_matrix": [[-4, 0, 0], [1, -2, 2], [2, 5, 0]], "nearest_image_Å": 12.4, "means_over_directions_in_r²SCAN": {"optical_permittivity": 4.24, "static_permittivity": 8.23, "mean_longitudinal_optical_phonon_meV": 113}, "masses_of_one_band_and_valley_in_HSE06": {"electron": {"density_of_states": 0.3, "harmonic_mean": 0.3}, "hole": {"density_of_states": 1.6, "harmonic_mean": 0.64}}}, "notes_on_the_results": {"notes_with_values_in_HSE06_unless_they_name_another_method": ["This Hf_Al–Sc_Al(-1) lies 0.02 eV above the lowest that was found at that charge. The level between the two charges' lowest states is at 5.18 eV from the valence band's edge.", "When the lowest Hf_Al–Sc_Al(-1) was given a hole, it relaxed to a state 0.21 eV above the lowest Hf_Al–Sc_Al(0)."]}, "run_times": ["HSE06 relaxation and search for lower electronic states in our DFT code, 4 runs (160 atoms): 19 to 37 s each on one H100.", "HSE06 in our DFT code: both charges' relaxations, the points of both curves, and the searches for lower electronic states (160 atoms): 156 s on one H100.", "HSE06 relaxation of the perfect supercell, and band edges in the primitive cell, in our DFT code (160 atoms): 16 s on one H200.", "HSE06 electron–phonon couplings with the band edges in our DFT code (160 atoms): 102 s on one H100.", "DD-r²SCAN in our DFT code: both charges' relaxations, the points of both curves, and the searches for lower electronic states (160 atoms): 267 s on one H100.", "DD-r²SCAN relaxation of the perfect supercell, and band edges in the primitive cell, in our DFT code (160 atoms): 17 s on one H200.", "HISS in our DFT code: both charges' relaxations, the points of both curves, and the searches for lower electronic states (160 atoms): 242 s on one H100.", "HISS relaxation of the perfect supercell, and band edges in the primitive cell, in our DFT code (160 atoms): 34 s on one H200.", "r²SCAN in our DFT code: both charges' relaxations, the points of both curves, and the searches for lower electronic states (160 atoms): 597 s on 32 vCPUs (Intel Xeon 6975P-C).", "r²SCAN relaxation of the perfect supercell, and band edges in the primitive cell, in our DFT code (160 atoms): 12 s on one H200."]}